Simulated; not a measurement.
{"formula": "NaLi6IrO6", "space_group": "C2/m", "property": "effective masses", "method": {"name": "r²SCAN without spin–orbit coupling or phonons, as the bare bands' conductivity masses, averaged over each edge's carriers at 300 K", "program": "The DFT code and BoltzTraP2 26.3.1"}, "notes": ["A carrier's mass is the harmonic mean over directions.", "The distance to the next band is the least at one k-point, among the states within 0.1 eV of the edge.", "The masses are averaged over magnetic domains.", "Spin–orbit coupling on its heavy atoms can change the masses markedly.", "The moments are held in their order, which a real crystal may have lost at 300 K. Another order, even of nearly the same energy, can halve or double a heavy mass.", "The remaining notes are on the crystal's structure and ground state.", "The magnetic orders were compared without spin–orbit coupling, which is strong on Ir, and can change which is lowest.", "r²SCAN can choose the wrong magnetic order, or give one to a crystal that really has none."], "caution": "Some of these results are doubtful; see the notes after them.", "values": {"electron_mass_mₑ": 11, "electron_masses_by_direction_mₑ": {"at 3° from the normal to the ab plane": 8.5, "along b": 9.5, "at 3° from a": 23}, "electron_density_of_states_mass_mₑ": 8.2, "effective_density_of_conduction_states_at_300_K_per_cm3": 5.9e+20, "distance_to_the_next_conduction_band_of_its_spin_eV": 0.06, "hole_mass_mₑ": 16, "hole_masses_by_direction_mₑ": {"at 2° from c": 8.7, "along b": 21, "at 2° from the normal to the bc plane": 41}, "hole_density_of_states_mass_mₑ": 17, "effective_density_of_valence_states_at_300_K_per_cm3": 1.8e+21, "distance_to_the_next_valence_band_of_its_spin_eV": 0.27}, "structure": {"cell": {"a": 5.828, "b": 8.748, "c": 5.15, "beta": 100.94}, "sites": [["Na", "2a", 0, 0, 0], ["Li", "4h", 0, 0.1672, 0.5], ["Li", "8j", 0.1639, 0.3299, 0.1436], ["Ir", "2d", 0, 0.5, 0.5], ["O", "4i", 0.2215, 0, 0.6544], ["O", "8j", 0.136, 0.3347, 0.7601]], "relaxed_in": "r²SCAN", "starting_structure": "a calculated one, made by putting other elements into a structure from the Materials Project or the Crystallography Open Database and relaxing it with the learned potential PET-OMat"}, "ground_state": {"method": "r²SCAN", "program": "dft", "energy_above_hull_meV_per_atom": 34, "magnetic_order": "antiferromagnetic"}, "notes_on_the_results": {"notes": ["The gap of these bands, 0.42 eV, is well under HSE06's, 1.73, but HSE06 can overstate the gaps of such compounds, so either may be the nearer.", "The real crystal may be a metal, without these band edges.", "The magnetic cell is twice as large as the crystal's primitive cell. That folds the bands, so the next band can be the same one, brought from another wavevector.", "The remaining notes are on the crystal's structure and ground state.", "The crystal's relaxation began in space group R-3m with 14 atoms in the primitive cell, and didn't keep that symmetry.", "Without a U, the gap in r²SCAN of a compound with moments on an open d shell can be several times too narrow.", "By the formula's charges, its Ir has four 5d electrons, and in an octahedron spin–orbit coupling usually leaves such an ion with no moment (J = 0). So the real crystal may well have no moments on Ir, and no order of them. In our tests K₂OsBr₆ and Ba₂YIrO₆ kept their moments even with the coupling, though both are really non-magnetic (Warzanowski et al., doi:10.1103/PhysRevB.108.125120, 2023; and Hammerath et al., arXiv:1707.06027, 2017)."], "on_the_method": {"known_error": "We have no test on magnets or on bands as narrow as its electrons' and holes', whose masses depend strongly on the functional, and whose real carriers often hop as small polarons."}}, "run_times": {"this_property": ["r²SCAN single point with band energies, 5 runs (28 atoms, 160 k-points, spin-polarised): from 41 s (bands at 1 k-point) to 2.9 min (bands at 310 k-points) on 16 vCPUs (Intel Xeon), summing to 8.6 min.", "BoltzTraP2, band interpolation and Boltzmann transport (28 atoms, 8 bands, 384 irreducible k-points): 6 s on 4 vCPUs (AMD EPYC).", "Together these used 2.3 vCPU-hours."]}}